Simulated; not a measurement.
{"material": "amorphous Zr₀.₉Y₀.₁O₁.₉₅ on AlGaAs₂", "family": "amorphous insulators on silicon, germanium and other cubic channels", "design": {"channel": "AlGaAs2", "host": "Zr", "guest": "Y", "share": 0.1, "nitrogen": 0}, "what": "one periodic stack of amorphous Zr₀.₉Y₀.₁O₁.₉₅ and AlGaAs₂(001), with two interfaces", "formula": "Al24Ga24Y4Zr38As40O94", "method": "A stack is periodic, with two abrupt interfaces on AlGaAs₂(001), and has no native oxide, interlayer, hydrogen or fixed charge. Both of the channel's faces end in Al and Ga. The insulator has just enough extra anions to take the electrons of the faces' cut bonds. The channel is an unstrained, ordered cell of eight atoms, and not a random alloy. The insulator was melted and quenched between the faces by the learned potential PET-MAD, with every mass set to 25 u, under restraints that keep the channel whole, its back bonds free of anions, the anions apart and the film unpolarised. Then r²SCAN relaxed it for up to about eight steps at one k-point, with the channel's inner planes held, and lined up the two sides by the potentials at their atoms. The insulator's edges are medians over 6 cells of the glass alone, which PET-MAD quenched and r²SCAN relaxed. They are from PBE0 with 1/ε∞ of exact exchange, in one snapshot of PET-MAD's zero-point and 300 K vibrations. The channel's edges are HSE06's at r²SCAN's lattice, with the valence edge raised as spin–orbit coupling raises r²SCAN's. The code is our DFT code, but for the channel's lattice and spin–orbit shift and the glass's ε∞, which are VASP's.", "check_against_measurements": {"summary": "This method failed its check, against internal photoemission from one group on 12 channels and photoemission from seven groups on silicon. Between channels, a change in the insulator's conduction edge over the channel's valence edge was 0.68 eV off (root mean square), where 0.5 was allowed and predicting no change gives 0.70. A change of insulator was 0.69 eV off for electrons, against 0.64, and 0.87 for holes, against 0.92. Without silica, both were about twice as far off as predicting no change. Against internal photoemission, the conduction edges of insulators other than silica lay 0.5 eV too low on silicon, on average, and 0.5 eV too high on germanium. Barriers for holes were 0.7 eV too high on average, and Al₂O₃'s and HfO₂'s on silicon 0.9 to 2.3 eV too high. Nine of the alloy channels weren't compared, SiGe among them. The channel's gap, which the barrier for electrons subtracts, is unchecked, as are the density, the permittivity and the bonds.", "properties": {}}, "caveats": ["The potential feels no long-range field, and it sets where the ions near the interface end up, and so the interface's dipole. Melting eight pairs again in r²SCAN moved their mean barriers by up to 0.7 eV, and the standard errors leave that out.", "A stack has a gap if r²SCAN gives it over 0.3 eV at its one k-point. The others are averaged in, and the mean is unsound if they are the majority.", "By our own rule, a cell is partly crystallised if its cations' strongest Bragg peak is over half a perfect crystal's. Glassy ones have 0.15 to 0.4 of it, and some lie between.", "The hybrid's gaps of these glasses can miss those of real films by about 2 eV either way. Silica's is 9.9 eV against a measured 8.9 (Afanas'ev and Stesmans, 2000)."], "this_stack": {"electron_barrier_ev": 0.773, "hole_barrier_ev": 2.977, "r2scan_gap_at_one_k_point_ev": 1.939}, "mean_of_all_stacks": {"electron_barrier_ev": 0.796, "hole_barrier_ev": 2.954, "percent_with_a_gap": 100.0}, "partly_crystallised": false, "strongest_bragg_peak_of_the_cations": 0.196, "mean_atom_of_the_channel_faces": {"bonds_to_insulator_anions": 2.125, "bonds_to_insulator_cations": 0.0, "bonds_along_the_face": 0.0, "share_with_under_four_bonds": 0.0}, "largest_force_left_ev_angstrom": 0.12, "quench_ps": 14.1, "structure_from_learned_potential": {"lattice_angstrom": [[11.347, 0.0, 0.0], [0.0, 11.347, 0.0], [0.0, 0.0, 29.997]], "sites_fractional": [["Al", 0.9544, 0.9659, 0.4925], ["Ga", 0.2806, 0.2436, 0.4791], ["Al", 0.0174, 0.5378, 0.4814], ["Ga", 0.2398, 0.7409, 0.4651], ["Al", 0.5424, 0.0251, 0.4774], ["Ga", 0.745, 0.2355, 0.4621], ["Al", 0.5629, 0.5515, 0.4805], ["Ga", 0.7657, 0.748, 0.4559], ["As", 0.1368, 0.3834, 0.4371], ["As", 0.3967, 0.1261, 0.4272], ["As", 0.1194, 0.8883, 0.4281], ["As", 0.3929, 0.6227, 0.4304], ["As", 0.6257, 0.3877, 0.4268], ["As", 0.8896, 0.112, 0.4265], ["As", 0.6254, 0.8812, 0.4238], ["As", 0.8968, 0.618, 0.4192], ["Al", 0.0094, 0.2541, 0.3832], ["Ga", 0.2536, 0.0038, 0.3811], ["Al", 0.0122, 0.7597, 0.377], ["Ga", 0.2537, 0.498, 0.3823], ["Al", 0.5048, 0.2576, 0.3784], ["Ga", 0.756, 0.0051, 0.3775], ["Al", 0.5001, 0.753, 0.3784], ["Ga", 0.7545, 0.5003, 0.377], ["As", 0.1246, 0.125, 0.331], ["As", 0.3754, 0.375, 0.331], ["As", 0.1246, 0.625, 0.331], ["As", 0.3754, 0.875, 0.331], ["As", 0.6246, 0.125, 0.331], ["As", 0.8754, 0.375, 0.331], ["As", 0.6246, 0.625, 0.331], ["As", 0.8754, 0.875, 0.331], ["Al", 0.0, 0.0, 0.2837], ["Ga", 0.25, 0.25, 0.2837], ["Al", 0.0, 0.5, 0.2837], ["Ga", 0.25, 0.75, 0.2837], ["Al", 0.5, 0.0, 0.2837], ["Ga", 0.75, 0.25, 0.2837], ["Al", 0.5, 0.5, 0.2837], ["Ga", 0.75, 0.75, 0.2837], ["As", 0.1246, 0.375, 0.2364], ["As", 0.3754, 0.125, 0.2364], ["As", 0.1246, 0.875, 0.2364], ["As", 0.3754, 0.625, 0.2364], ["As", 0.6246, 0.375, 0.2364], ["As", 0.8754, 0.125, 0.2364], ["As", 0.6246, 0.875, 0.2364], ["As", 0.8754, 0.625, 0.2364], ["Al", 0.0, 0.25, 0.1891], ["Ga", 0.25, 0.0, 0.1891], ["Al", 0.0, 0.75, 0.1891], ["Ga", 0.25, 0.5, 0.1891], ["Al", 0.5, 0.25, 0.1891], ["Ga", 0.75, 0.0, 0.1891], ["Al", 0.5, 0.75, 0.1891], ["Ga", 0.75, 0.5, 0.1891], ["As", 0.1246, 0.125, 0.1419], ["As", 0.3754, 0.375, 0.1419], ["As", 0.1246, 0.625, 0.1419], ["As", 0.3754, 0.875, 0.1419], ["As", 0.6246, 0.125, 0.1419], ["As", 0.8754, 0.375, 0.1419], ["As", 0.6246, 0.625, 0.1419], ["As", 0.8754, 0.875, 0.1419], ["Al", 0.9983, 0.0046, 0.0943], ["Ga", 0.2498, 0.245, 0.0939], ["Al", 0.997, 0.5053, 0.0955], ["Ga", 0.2511, 0.7462, 0.0939], ["Al", 0.5, 0.9992, 0.0957], ["Ga", 0.7525, 0.2529, 0.0916], ["Al", 0.5036, 0.5012, 0.0954], ["Ga", 0.751, 0.749, 0.0916], ["As", 0.1251, 0.3831, 0.0518], ["As", 0.3753, 0.1149, 0.0472], ["As", 0.1223, 0.8775, 0.0483], ["As", 0.3859, 0.6268, 0.0478], ["As", 0.6232, 0.3827, 0.0459], ["As", 0.8928, 0.1351, 0.0425], ["As", 0.6208, 0.8803, 0.0453], ["As", 0.8851, 0.6291, 0.0423], ["Al", 0.0057, 0.2914, 0.9941], ["Ga", 0.2671, 0.9701, 0.0001], ["Al", 0.0004, 0.7734, 0.9952], ["Ga", 0.2769, 0.4773, 0.0061], ["Al", 0.4907, 0.2527, 0.0006], ["Ga", 0.7258, 0.0396, 0.0074], ["Al", 0.4803, 0.7708, 0.9969], ["Ga", 0.7684, 0.4857, 0.9995], ["O", 0.9692, 0.8764, 0.6833], ["O", 0.3122, 0.6053, 0.7], ["O", 0.0539, 0.4033, 0.6597], ["O", 0.0667, 0.9176, 0.5318], ["Zr", 0.6012, 0.6536, 0.6318], ["O", 0.3174, 0.0933, 0.6806], ["Zr", 0.091, 0.1182, 0.5544], ["O", 0.7302, 0.527, 0.9394], ["O", 0.6243, 0.1628, 0.9912], ["O", 0.7949, 0.7365, 0.8857], ["Zr", 0.6123, 0.9403, 0.8274], ["O", 0.6453, 0.2109, 0.791], ["O", 0.4726, 0.3384, 0.8282], ["O", 0.5501, 0.4915, 0.5339], ["Zr", 0.1152, 0.822, 0.7317], ["Zr", 0.4619, 0.4008, 0.5838], ["Zr", 0.4143, 0.8331, 0.5688], ["O", 0.9893, 0.6962, 0.7527], ["Zr", 0.6552, 0.369, 0.8197], ["O", 0.9369, 0.5054, 0.5302], ["O", 0.8951, 0.8163, 0.9558], ["O", 0.5528, 0.0729, 0.8666], ["Y", 0.7165, 0.339, 0.648], ["O", 0.4413, 0.2488, 0.623], ["O", 0.4627, 0.205, 0.9406], ["Zr", 0.7595, 0.1636, 0.5586], ["O", 0.4251, 0.3929, 0.7229], ["Zr", 0.1259, 0.4449, 0.9038], ["O", 0.1256, 0.3014, 0.9547], ["O", 0.1267, 0.592, 0.5913], ["O", 0.7862, 0.9423, 0.8451], ["O", 0.2635, 0.0808, 0.5791], ["Zr", 0.8356, 0.3997, 0.9078], ["O", 0.7946, 0.9548, 0.6028], ["O", 0.0733, 0.0315, 0.6203], ["O", 0.9676, 0.5277, 0.9211], ["O", 0.1097, 0.6575, 0.4967], ["O", 0.5211, 0.9257, 0.6948], ["O", 0.2732, 0.1425, 0.874], ["O", 0.6972, 0.2863, 0.8931], ["O", 0.8491, 0.8494, 0.4962], ["Zr", 0.9762, 0.6931, 0.8985], ["Zr", 0.9897, 0.3065, 0.8207], ["O", 0.7023, 0.7926, 0.664], ["O", 0.608, 0.2188, 0.6945], ["Zr", 0.1426, 0.0114, 0.8833], ["O", 0.5734, 0.4754, 0.6324], ["O", 0.1066, 0.689, 0.6758], ["O", 0.1974, 0.9889, 0.757], ["O", 0.0807, 0.2884, 0.5702], ["Y", 0.1145, 0.5878, 0.7994], ["O", 0.2318, 0.5492, 0.9527], ["Zr", 0.9418, 0.7148, 0.6604], ["O", 0.1055, 0.262, 0.7621], ["O", 0.5742, 0.6374, 0.701], ["O", 0.6641, 0.9614, 0.7654], ["O", 0.7315, 0.6215, 0.5877], ["Zr", 0.9942, 0.318, 0.7117], ["Zr", 0.2851, 0.2251, 0.9361], ["O", 0.7324, 0.018, 0.9419], ["O", 0.6093, 0.0918, 0.5911], ["O", 0.3912, 0.2686, 0.5324], ["O", 0.6769, 0.485, 0.7711], ["Zr", 0.6253, 0.8028, 0.7277], ["Zr", 0.2618, 0.7196, 0.9246], ["Zr", 0.1132, 0.7589, 0.555], ["Zr", 0.907, 0.036, 0.6494], ["Y", 0.7826, 0.794, 0.5613], ["O", 0.0028, 0.8602, 0.8665], ["O", 0.8307, 0.4038, 0.8375], ["O", 0.3557, 0.5701, 0.8017], ["Y", 0.4127, 0.1553, 0.8235], ["O", 0.2365, 0.8108, 0.6036], ["O", 0.4719, 0.7566, 0.7635], ["O", 0.9146, 0.0839, 0.5319], ["O", 0.2243, 0.0537, 0.9492], ["O", 0.9462, 0.6466, 0.8312], ["Zr", 0.0535, 0.0877, 0.7671], ["O", 0.3481, 0.8339, 0.9743], ["O", 0.9717, 0.447, 0.7647], ["O", 0.999, 0.0433, 0.9201], ["O", 0.3256, 0.4784, 0.6097], ["O", 0.7501, 0.032, 0.6855], ["O", 0.8388, 0.5853, 0.6906], ["Zr", 0.37, 0.7718, 0.8235], ["Zr", 0.4361, 0.2392, 0.694], ["Zr", 0.8336, 0.5652, 0.7548], ["O", 0.8171, 0.3078, 0.7098], ["O", 0.9861, 0.1328, 0.702], ["O", 0.3003, 0.3796, 0.896], ["Zr", 0.0277, 0.4368, 0.5936], ["O", 0.5832, 0.513, 0.8647], ["Zr", 0.741, 0.1528, 0.7394], ["O", 0.1663, 0.1427, 0.4979], ["O", 0.7564, 0.7331, 0.7717], ["O", 0.6861, 0.6418, 0.4947], ["O", 0.8021, 0.3052, 0.5148], ["Zr", 0.263, 0.6304, 0.6365], ["O", 0.9821, 0.9196, 0.7712], ["O", 0.5602, 0.7146, 0.9531], ["O", 0.4258, 0.963, 0.6146], ["O", 0.0991, 0.7475, 0.9503], ["O", 0.3616, 0.344, 0.9891], ["O", 0.1271, 0.4201, 0.8357], ["O", 0.6589, 0.3189, 0.5772], ["Zr", 0.4055, 0.4824, 0.8576], ["O", 0.2583, 0.8569, 0.8762], ["Zr", 0.7569, 0.4639, 0.5488], ["O", 0.4295, 0.6901, 0.6135], ["Zr", 0.6218, 0.1503, 0.9213], ["O", 0.2609, 0.8679, 0.6917], ["Zr", 0.4405, 0.5641, 0.7371], ["O", 0.6526, 0.1218, 0.4977], ["O", 0.417, 0.1393, 0.7517], ["O", 0.596, 0.8204, 0.5864], ["Zr", 0.434, 0.1244, 0.5702], ["O", 0.852, 0.4314, 0.6051], ["O", 0.9538, 0.7517, 0.5943], ["O", 0.2933, 0.7756, 0.5234], ["O", 0.1475, 0.626, 0.8764], ["O", 0.2153, 0.7566, 0.7846], ["Zr", 0.8673, 0.9389, 0.9086], ["Zr", 0.8906, 0.8098, 0.8088], ["O", 0.8877, 0.1858, 0.7812], ["Zr", 0.6271, 0.9578, 0.6363], ["O", 0.5597, 0.7865, 0.852], ["Zr", 0.2407, 0.9825, 0.637], ["O", 0.4188, 0.9497, 0.8052], ["O", 0.873, 0.3578, 0.9754], ["O", 0.0666, 0.1167, 0.8338], ["O", 0.4648, 0.9774, 0.5254], ["Zr", 0.3718, 0.9717, 0.7334], ["O", 0.8409, 0.1875, 0.6188], ["Zr", 0.6372, 0.6627, 0.8992], ["O", 0.9871, 0.3148, 0.8891], ["O", 0.3899, 0.6567, 0.8821]]}, "structure_after_r2scan": {"lattice_angstrom": [[11.347, 0.0, 0.0], [0.0, 11.347, 0.0], [0.0, 0.0, 29.997]], "sites_fractional": [["Al", 0.9424, 0.961, 0.492], ["Ga", 0.2691, 0.2387, 0.479], ["Al", 0.0069, 0.5328, 0.4808], ["Ga", 0.2315, 0.7357, 0.465], ["Al", 0.5319, 0.0209, 0.4768], ["Ga", 0.7369, 0.2314, 0.4621], ["Al", 0.5537, 0.5445, 0.4792], ["Ga", 0.7563, 0.7426, 0.4555], ["As", 0.131, 0.3804, 0.4368], ["As", 0.3881, 0.1234, 0.4271], ["As", 0.1147, 0.8844, 0.4283], ["As", 0.3859, 0.6202, 0.4302], ["As", 0.6211, 0.3836, 0.4262], ["As", 0.8827, 0.1097, 0.4273], ["As", 0.6191, 0.8782, 0.4235], ["As", 0.89, 0.6161, 0.4189], ["Al", 0.0051, 0.2504, 0.3833], ["Ga", 0.249, 0.9995, 0.3808], ["Al", 0.0086, 0.7567, 0.377], ["Ga", 0.25, 0.4954, 0.3819], ["Al", 0.5002, 0.2532, 0.3784], ["Ga", 0.7525, 0.0021, 0.3775], ["Al", 0.4957, 0.7492, 0.3783], ["Ga", 0.7507, 0.4968, 0.3767], ["As", 0.1246, 0.125, 0.331], ["As", 0.3754, 0.375, 0.331], ["As", 0.1246, 0.625, 0.331], ["As", 0.3754, 0.875, 0.331], ["As", 0.6246, 0.125, 0.331], ["As", 0.8754, 0.375, 0.331], ["As", 0.6246, 0.625, 0.331], ["As", 0.8754, 0.875, 0.331], ["Al", 0.0, 0.0, 0.2837], ["Ga", 0.25, 0.25, 0.2837], ["Al", 0.0, 0.5, 0.2837], ["Ga", 0.25, 0.75, 0.2837], ["Al", 0.5, 0.0, 0.2837], ["Ga", 0.75, 0.25, 0.2837], ["Al", 0.5, 0.5, 0.2837], ["Ga", 0.75, 0.75, 0.2837], ["As", 0.1246, 0.375, 0.2364], ["As", 0.3754, 0.125, 0.2364], ["As", 0.1246, 0.875, 0.2364], ["As", 0.3754, 0.625, 0.2364], ["As", 0.6246, 0.375, 0.2364], ["As", 0.8754, 0.125, 0.2364], ["As", 0.6246, 0.875, 0.2364], ["As", 0.8754, 0.625, 0.2364], ["Al", 0.0, 0.25, 0.1891], ["Ga", 0.25, 0.0, 0.1891], ["Al", 0.0, 0.75, 0.1891], ["Ga", 0.25, 0.5, 0.1891], ["Al", 0.5, 0.25, 0.1891], ["Ga", 0.75, 0.0, 0.1891], ["Al", 0.5, 0.75, 0.1891], ["Ga", 0.75, 0.5, 0.1891], ["As", 0.1246, 0.125, 0.1419], ["As", 0.3754, 0.375, 0.1419], ["As", 0.1246, 0.625, 0.1419], ["As", 0.3754, 0.875, 0.1419], ["As", 0.6246, 0.125, 0.1419], ["As", 0.8754, 0.375, 0.1419], ["As", 0.6246, 0.625, 0.1419], ["As", 0.8754, 0.875, 0.1419], ["Al", 0.9968, 0.005, 0.094], ["Ga", 0.2472, 0.2468, 0.0942], ["Al", 0.9957, 0.5059, 0.0952], ["Ga", 0.249, 0.747, 0.0942], ["Al", 0.4986, 0.9995, 0.095], ["Ga", 0.7499, 0.2536, 0.092], ["Al", 0.5019, 0.5022, 0.0949], ["Ga", 0.7486, 0.7499, 0.0921], ["As", 0.1206, 0.3809, 0.0508], ["As", 0.3678, 0.1125, 0.0468], ["As", 0.1162, 0.873, 0.0479], ["As", 0.3801, 0.6256, 0.0471], ["As", 0.617, 0.3786, 0.0454], ["As", 0.8869, 0.1344, 0.0421], ["As", 0.6165, 0.878, 0.0441], ["As", 0.878, 0.6267, 0.0422], ["Al", 0.9964, 0.2879, 0.9941], ["Ga", 0.2586, 0.9669, 0.9995], ["Al", 0.992, 0.7683, 0.9952], ["Ga", 0.2719, 0.4748, 0.005], ["Al", 0.4821, 0.2487, 0.9998], ["Ga", 0.7184, 0.0403, 0.007], ["Al", 0.4728, 0.7693, 0.9963], ["Ga", 0.7605, 0.4834, 0.999], ["O", 0.9547, 0.8714, 0.6824], ["O", 0.2976, 0.5955, 0.6996], ["O", 0.0403, 0.3954, 0.6592], ["O", 0.0547, 0.9102, 0.5307], ["Zr", 0.5876, 0.6477, 0.6317], ["O", 0.3041, 0.086, 0.6793], ["Zr", 0.0779, 0.1147, 0.5536], ["O", 0.7191, 0.5227, 0.9388], ["O", 0.6173, 0.1632, 0.9897], ["O", 0.7839, 0.7326, 0.885], ["Zr", 0.5994, 0.935, 0.8271], ["O", 0.6286, 0.2064, 0.7906], ["O", 0.4589, 0.3333, 0.8286], ["O", 0.5389, 0.4841, 0.5324], ["Zr", 0.1, 0.815, 0.7312], ["Zr", 0.4492, 0.3954, 0.5828], ["Zr", 0.4026, 0.8269, 0.5683], ["O", 0.9746, 0.6902, 0.753], ["Zr", 0.6411, 0.3638, 0.8205], ["O", 0.9245, 0.5004, 0.5292], ["O", 0.8866, 0.8081, 0.955], ["O", 0.5407, 0.0674, 0.8657], ["Y", 0.702, 0.332, 0.6476], ["O", 0.4266, 0.2439, 0.6221], ["O", 0.4516, 0.1963, 0.9399], ["Zr", 0.7459, 0.1587, 0.5582], ["O", 0.4117, 0.3867, 0.7223], ["Zr", 0.1138, 0.4393, 0.9033], ["O", 0.1147, 0.298, 0.9542], ["O", 0.1125, 0.5866, 0.5914], ["O", 0.7727, 0.9347, 0.8446], ["O", 0.2496, 0.0719, 0.5776], ["Zr", 0.8237, 0.3935, 0.9079], ["O", 0.7812, 0.9488, 0.6032], ["O", 0.0595, 0.0299, 0.6199], ["O", 0.9563, 0.5221, 0.9208], ["O", 0.1003, 0.6519, 0.4958], ["O", 0.5067, 0.9196, 0.6947], ["O", 0.261, 0.136, 0.8738], ["O", 0.6829, 0.2827, 0.8925], ["O", 0.8374, 0.8441, 0.4957], ["Zr", 0.965, 0.6873, 0.8987], ["Zr", 0.9749, 0.2999, 0.8204], ["O", 0.6885, 0.7873, 0.6641], ["O", 0.5922, 0.2111, 0.6936], ["Zr", 0.1303, 0.0061, 0.8832], ["O", 0.5601, 0.47, 0.6317], ["O", 0.0909, 0.684, 0.6754], ["O", 0.1804, 0.9824, 0.7548], ["O", 0.0683, 0.2841, 0.5693], ["Y", 0.1008, 0.582, 0.7994], ["O", 0.2244, 0.5436, 0.951], ["Zr", 0.9259, 0.7098, 0.6597], ["O", 0.0887, 0.2553, 0.762], ["O", 0.5597, 0.6313, 0.7006], ["O", 0.6495, 0.9576, 0.7647], ["O", 0.7177, 0.6171, 0.5872], ["Zr", 0.9788, 0.3128, 0.7116], ["Zr", 0.2747, 0.2198, 0.9361], ["O", 0.7226, 0.014, 0.9415], ["O", 0.5961, 0.0866, 0.5911], ["O", 0.3783, 0.2623, 0.532], ["O", 0.6617, 0.478, 0.7711], ["Zr", 0.611, 0.7962, 0.7277], ["Zr", 0.2524, 0.715, 0.9248], ["Zr", 0.101, 0.7523, 0.5543], ["Zr", 0.8933, 0.0304, 0.6493], ["Y", 0.7703, 0.7896, 0.5609], ["O", 0.9904, 0.8533, 0.8657], ["O", 0.8172, 0.3984, 0.8373], ["O", 0.3416, 0.562, 0.8012], ["Y", 0.3999, 0.1503, 0.823], ["O", 0.2232, 0.8053, 0.6028], ["O", 0.458, 0.7494, 0.763], ["O", 0.9022, 0.0781, 0.5316], ["O", 0.2118, 0.0491, 0.9488], ["O", 0.9324, 0.6391, 0.8313], ["Zr", 0.0366, 0.0805, 0.7667], ["O", 0.3398, 0.8308, 0.9732], ["O", 0.9567, 0.442, 0.7641], ["O", 0.9852, 0.0365, 0.9189], ["O", 0.3129, 0.4753, 0.6079], ["O", 0.7351, 0.0279, 0.6849], ["O", 0.8236, 0.5799, 0.6905], ["Zr", 0.3564, 0.7665, 0.8231], ["Zr", 0.4208, 0.2326, 0.6935], ["Zr", 0.8176, 0.5588, 0.7546], ["O", 0.8015, 0.3015, 0.7097], ["O", 0.9701, 0.1276, 0.702], ["O", 0.286, 0.3713, 0.8945], ["Zr", 0.0137, 0.4315, 0.5934], ["O", 0.57, 0.509, 0.8641], ["Zr", 0.7242, 0.1461, 0.7394], ["O", 0.1524, 0.1397, 0.4969], ["O", 0.7423, 0.7274, 0.7714], ["O", 0.677, 0.634, 0.4936], ["O", 0.7913, 0.3005, 0.5151], ["Zr", 0.2498, 0.625, 0.6364], ["O", 0.9664, 0.9124, 0.7701], ["O", 0.5501, 0.7132, 0.9517], ["O", 0.412, 0.9579, 0.6139], ["O", 0.0899, 0.7406, 0.9504], ["O", 0.3553, 0.3413, 0.9868], ["O", 0.1113, 0.4145, 0.8352], ["O", 0.6448, 0.3137, 0.5766], ["Zr", 0.3917, 0.4775, 0.8576], ["O", 0.2448, 0.8506, 0.8757], ["Zr", 0.7441, 0.4591, 0.5484], ["O", 0.4163, 0.6852, 0.6134], ["Zr", 0.6107, 0.1447, 0.9205], ["O", 0.2469, 0.8606, 0.6906], ["Zr", 0.4267, 0.557, 0.737], ["O", 0.6435, 0.1167, 0.4968], ["O", 0.3993, 0.1339, 0.7513], ["O", 0.5834, 0.8153, 0.586], ["Zr", 0.4201, 0.1183, 0.5702], ["O", 0.8375, 0.4262, 0.6045], ["O", 0.9409, 0.7451, 0.5937], ["O", 0.2831, 0.7682, 0.5232], ["O", 0.135, 0.6201, 0.8759], ["O", 0.2026, 0.75, 0.7836], ["Zr", 0.8538, 0.9305, 0.908], ["Zr", 0.8784, 0.8019, 0.8089], ["O", 0.8712, 0.1781, 0.7814], ["Zr", 0.6128, 0.9531, 0.6364], ["O", 0.5478, 0.781, 0.8512], ["Zr", 0.2256, 0.9757, 0.6363], ["O", 0.4039, 0.943, 0.804], ["O", 0.8636, 0.3544, 0.9752], ["O", 0.0542, 0.1098, 0.8332], ["O", 0.4536, 0.9731, 0.5247], ["Zr", 0.3558, 0.9654, 0.7326], ["O", 0.8268, 0.1822, 0.6182], ["Zr", 0.626, 0.6581, 0.8985], ["O", 0.9738, 0.308, 0.8886], ["O", 0.3775, 0.6521, 0.881]]}, "definitions": "The barrier for holes is the channel's valence edge less the insulator's, and that for electrons is the insulator's conduction edge less the channel's. By our own rule, the glass's valence edge passes over one filled level for every 20 anions, which in oxides usually puts it 0.2 to 0.7 eV under the highest, and with nitrogen can put it further. Its conduction edge passes over up to as many empty levels that are spread over fewer than ten atoms.", "run_times": ["r²SCAN and HSE06 on the channel's crystal in our DFT code (8 atoms): 41 s on 16 vCPUs (AMD EPYC).", "melt, quench and vibrations of the glass with PET-MAD, 6 runs (103 atoms): 875 to 2,463 s each on 4 vCPUs (AMD EPYC, Intel Xeon).", "r²SCAN relaxation of the glass in our DFT code, 6 runs (103 atoms): 186 to 377 s each on 16 vCPUs (AMD EPYC).", "levels of the glass in our DFT code, once with HSE06 and twice with dielectric-dependent PBE0, 6 runs (103 atoms): 260 to 349 s each on 16 vCPUs (AMD EPYC, Intel Xeon).", "melt and quench of the insulator on the channel with PET-MAD, 10 runs (224 atoms): 934 to 1,354 s each on 16 vCPUs (AMD EPYC, Intel Xeon).", "r²SCAN relaxation of the stack in our DFT code, 10 runs (224 atoms): 198 to 638 s each on 16 vCPUs (AMD EPYC, Intel Xeon)."]}